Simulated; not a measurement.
{"formula": "Sr2ZnN2", "space_group": "I4/mmm", "property": "Raman spectrum", "method": {"name": "harmonic modes at Γ, from force constants, Born charges and Raman tensors by perturbation theory in r²SCAN, with Placzek's formula for a powder's areas at 532 nm and 300 K, off resonance", "program": "The DFT code, with our own scripts for the modes, their symmetries and their areas", "known_error": "In our tests on 40 insulators, half of 110 measured Raman lines were met within 1.4%, and nine in ten within 7%; the line of largest area was the one that is measured strongest in 8 of 10 crystals (whose spectra we took from memory), and no efficiency was set against a measured one."}, "notes": ["Strongest means of largest area. Widths aren't calculated, and a narrow line may stand taller.", "Only a few kinds of bond are examined in naming a mode's motion, so it may also stretch others.", "The remaining notes are on the crystal's structure and ground state.", "The gap in r²SCAN is typically 20 to 30% too narrow, by our tests."], "caution": "Some of these results are doubtful; see the notes after them.", "values": {"lines_allowed_by_symmetry": 4, "strongest_line_cm-1": 670, "strongest_line_percent_of_area": 67, "strongest_line_efficiency_1e-9_per_cm_per_sr": 1600, "total_efficiency_1e-9_per_cm_per_sr": 2400, "lines": [{"frequency_cm-1": 112, "symmetry": "Eg", "area_percent_of_strongest": 2, "kinetic_energy_and_motion": "Sr 92%"}, {"frequency_cm-1": 169, "symmetry": "A1g", "area_percent_of_strongest": 43, "kinetic_energy_and_motion": "Sr 100%"}, {"frequency_cm-1": 200, "symmetry": "Eg", "area_percent_of_strongest": 4, "kinetic_energy_and_motion": "N 92%; turns ZnN₂ groups"}, {"frequency_cm-1": 670, "symmetry": "A1g", "area_percent_of_strongest": 100, "kinetic_energy_and_motion": "N 100%; stretches Zn–N symmetrically"}], "optical_modes_by_where_symmetry_allows_them": {"Raman": "2A1g + 2Eg", "infrared": "2A2u + 2Eu"}, "mean_electronic_permittivity": 5.62}, "structure": {"cell": {"a": 3.853, "c": 12.773}, "sites": [["Sr", "4e", 0, 0, 0.3415], ["Zn", "2a", 0, 0, 0], ["N", "4e", 0, 0, 0.1425]], "relaxed_in": "r²SCAN", "starting_structure": "a measured one from the Crystallography Open Database"}, "ground_state": {"method": "r²SCAN", "program": "dft", "energy_above_hull_meV_per_atom": 0, "magnetic_order": "none"}, "notes_on_the_results": {"notes": ["In the vibration at 670 cm⁻¹, with the largest move of an atom taken as 0.1 Å, the first-order changes of length include +0.10 Å for Zn–N (1.82 Å long) and −0.10 to −0.01 Å for Sr–N (2.54 to 2.73 Å long, and changing most at 2.54).", "With a least direct gap of only 1.14 eV in r²SCAN, the Raman strengths are rough, and in our test a gap of 1.2 eV gave ZnO the wrong strongest line. They grow fast as a gap narrows, so any error in the gap shows in them, and a laser of 2.33 eV that is near the real gap, or above it, gives other strengths, by resonance.", "A separate calculation of its harmonic spectrum, by frozen waves, found no imaginary mode at its own wavevectors."]}, "run_times": {"this_property": ["r²SCAN DFPT Γ-point phonons, permittivity and Born charges with their ground state (5 atoms, 243 k-points, further k-points of its own for the field's response): 18 s on 16 vCPUs (AMD EPYC).", "r²SCAN DFPT Raman tensors and χ⁽²⁾ with their ground state (5 atoms, 6×6×6 k-mesh, 11×11×11 k-mesh for the density and further k-points of its own for the field's response): 48 s on 16 vCPUs (AMD EPYC).", "Together these used 18 vCPU-minutes."]}}